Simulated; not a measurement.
{"formula": "ScAlWO6", "space_group": "P-31c", "property": "lattice thermal conductivity", "of": {"temperature_K": 300}, "method": {"name": "the phonons' Boltzmann equation with three-phonon, four-phonon and isotope scattering, and wave-like tunnelling between branches, on forces from r²SCAN", "program": "The DFT code, phono3py 4.13 and FourPhonon 1.3, with our own scripts for the force constants", "known_error": "In our test of r²SCAN near 300 K on 44 crystals that are bonded in three dimensions, it lay typically 13% above single crystals' measured values and 50% above polycrystals', and one in ten was off by a factor of 2."}, "notes": ["The crystal is taken as perfectly ordered, and any mixing of its elements on one kind of site, as in a solid solution, would usually lower the conductivity, and greatly if their masses differ widely.", "The conductivity is a mean over directions, for the perfect lattice as it is at 0 K, whether or not that survives to this temperature.", "The force constants were fitted to the forces in 78 randomly displaced supercells, with Born charges found by perturbation theory with r²SCAN.", "The strongest bonds set the cubic forces' share, which says little of a loosely held atom.", "The carriers' medians are weighted by the heat that each mode carries, and that of the free path needn't be the product of the other two. These medians follow whichever modes still carry the heat, so more scattering can raise them.", "Branches are counted from the lowest at each wavevector.", "The phonons' mesh has 405 wavevectors, and a listed mode's share of the heat is that of all its equivalent wavevectors together. The modes nearest Γ also stand for the longer waves that the mesh misses, so their shares, and those of the lowest frequencies, depend on the mesh.", "Tunnelling between branches is in the conductivity, and is left out of the shares of the heat and of the medians.", "Wavevectors q are in the reciprocal axes of the conventional cell.", "The values leave out spin–orbit coupling.", "The remaining notes are on the crystal's structure and ground state.", "In a wide-gap oxide of Ti, V, Nb, Ta, Mo or W, the gap in r²SCAN is typically 0 to 15% below the measured edge of absorption, by our tests."], "structure": {"cell": {"a": 4.943, "c": 9.129}, "sites": [["Sc", "2b", 0, 0, 0], ["Al", "2c", "1/3", "2/3", 0.25], ["W", "2d", "2/3", "1/3", 0.25], ["O", "12i", 0.0024, 0.3542, 0.1363]], "relaxed_in": "r²SCAN", "starting_structure": "a calculated one from the Alexandria database"}, "values": {"conductivity_W_per_m_K": 6.4, "conductivity_by_axis_W_per_m_K": {"a": 6.5, "b": 6.5, "c": 6.1}, "isotopically_pure_conductivity_W_per_m_K": 6.4, "conductivity_in_100_nm_grains_W_per_m_K": 4.4, "conductivity_by_axis_within_one_100_nm_grain_W_per_m_K": {"a": 4.5, "b": 4.5, "c": 4.2}, "frequency_below_which_heat_is_carried_in_100_nm_grains_cm-1": {"50%": 87, "90%": 258}, "percent_of_heat_by_the_lowest_three_branches_in_100_nm_grains": 56, "lattice_thermal_diffusivity_mm2_per_s": 2.3, "isochoric_heat_capacity_MJ_per_m3_K": 2.76, "heat_carriers": {"median_free_path_nm": 40, "median_speed_km_per_s": 3.2, "median_lifetime_ps": 8.0, "percent_of_heat_capacity_that_carries_half_the_heat": 0.62}, "frequency_below_which_heat_is_carried_cm-1": {"50%": 69, "90%": 206}, "percent_of_heat_by_frequency_cm-1": {"0 to 50": 29, "50 to 100": 40, "100 to 150": 15, "150 to 200": 5, "200 to 250": 3, "250 to 300": 3, "over 300": 4}, "percent_of_heat_by_branch": {"1": 23, "2": 20, "3": 24, "4": 5, "5": 8, "6": 4, "7 to 54": 15}, "modes_that_carry_the_most_heat": [{"branch": 3, "at": "q = (1/9, 0, 0)", "equivalent_wavevectors": 6, "frequency_cm-1": 67, "speed_km_per_s": 7.4, "lifetime_ps": 17, "percent_of_heat": 9.3}, {"branch": 1, "at": "q = (1/9, 0, 1/5)", "equivalent_wavevectors": 12, "frequency_cm-1": 41, "speed_km_per_s": 3.3, "lifetime_ps": 47, "percent_of_heat": 8.4}, {"branch": 3, "at": "q = (1/9, 0, 1/5)", "equivalent_wavevectors": 12, "frequency_cm-1": 79, "speed_km_per_s": 6.5, "lifetime_ps": 8.2, "percent_of_heat": 5.7}, {"branch": 2, "at": "q = (1/9, 0, 1/5)", "equivalent_wavevectors": 12, "frequency_cm-1": 44, "speed_km_per_s": 3.8, "lifetime_ps": 22, "percent_of_heat": 5.3}, {"branch": 3, "at": "q = (0, 0, 1/5)", "equivalent_wavevectors": 2, "frequency_cm-1": 45, "speed_km_per_s": 5.9, "lifetime_ps": 48, "percent_of_heat": 5.0}, {"branch": 2, "at": "q = (1/9, 0, 0)", "equivalent_wavevectors": 6, "frequency_cm-1": 37, "speed_km_per_s": 4.1, "lifetime_ps": 24, "percent_of_heat": 4.1}, {"branch": 1, "at": "q = (1/9, 0, 0)", "equivalent_wavevectors": 6, "frequency_cm-1": 32, "speed_km_per_s": 3.5, "lifetime_ps": 30, "percent_of_heat": 3.7}, {"branch": 1, "at": "q = (1/9, 0, 2/5)", "equivalent_wavevectors": 12, "frequency_cm-1": 57, "speed_km_per_s": 2.9, "lifetime_ps": 20, "percent_of_heat": 2.3}], "heat_capacity_weighted_anharmonic_linewidth_percent_of_frequency": 2.2, "cubic_forces_at_classical_thermal_displacements_percent_of_harmonic": 14, "four_phonon_percent_of_heat_carrying_phonons_scattering": 4, "tunnelling_percent_of_conductivity": 7}, "ground_state": {"method": "r²SCAN", "program": "dft", "energy_above_hull_meV_per_atom": 44, "magnetic_order": "none"}, "notes_on_the_results": {"notes": ["The conductivity would be 4% higher without four-phonon scattering, and unchanged in the relaxation-time approximation.", "Our own correction for the longest sound waves, which phono3py's mesh samples poorly, gives 16% of the conductivity.", "The grains' walls are taken to scatter every phonon. The conductivity in grains includes 0.48 W/(m K) of tunnelling, which was calculated again with the walls' scattering added to the modes' widths. The values by axis within one grain include tunnelling.", "Tunnelling isn't calculated again for the mean values without four-phonon scattering and with one isotope of each element, but is held at 0.48 W/(m K).", "By the fitted force constants, the lowest optical mode at Γ is 110 cm⁻¹, moving the atoms mostly perpendicular to c, with 67% of its kinetic energy on W and 25% on O; and the lowest mode of the waves that double the cell, at M, is 55 cm⁻¹, with 69% of its kinetic energy on W and 25% on Sc. A mode can be low because its atoms are heavy, so these shares needn't show which atom is held most loosely.", "A separate calculation of its harmonic spectrum, by frozen waves, found no imaginary mode at its own wavevectors."]}, "run_times": {"this_property": ["Drawing of randomly displaced supercells: 2 s on 4 vCPUs (Intel Xeon).", "r²SCAN single point, 66 runs: from 7 s (72 atoms, 6 k-points) to 19 s (90 atoms, 2×2×2 k-mesh) on 16 vCPUs, summing to 13 min.", "r²SCAN single point, 16 runs (54 atoms): from 16 s (6 k-points) to 26 s (2×2×2 k-mesh) on 4 vCPUs (AMD EPYC), summing to 5.9 min.", "r²SCAN DFPT permittivity and Born charges with their ground state (18 atoms, 75 k-points, further k-points of its own for the field's response): 12 s on 16 vCPUs (AMD EPYC).", "phono3py and FourPhonon, phonon Boltzmann transport with three-phonon scattering and randomly sampled four-phonon processes, after a fit of force constants to given forces (18 atoms, 405 three-phonon q-points): 5.8 min on 16 vCPUs (AMD EPYC).", "Together these used 5.4 vCPU-hours."]}}